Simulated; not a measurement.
{"formula": "Sr6MgGa2", "space_group": "Immm", "property": "magnetic ground state among collinear orders", "method": {"name": "r²SCAN", "program": "dft", "known_error": "On metals with no moment on V to Ni or in an f shell in our tests, it told rightly whether a magnet has a net moment or is an antiferromagnet in 4 of 7, gave moments to 7 of 18 that have no magnetic order, and made weak magnets' moments several times too large. Its competing phases and elements may have used any of our builds. Put on one zero, their energies agreed within 0.13 meV per atom in nine of ten, but about one magnetic run in fifty ended in another state."}, "notes": ["The moments are spins alone, and a site's is that within a sphere whose radius is about 0.4 of its atom's shortest bond.", "A label such as Sr1 counts that element's sites, in the structure's order.", "The polarisation is averaged over about 0.1 eV."], "caution": "Some of these results are doubtful; see the notes after them.", "structure": {"cell": {"a": 10.952, "b": 10.937, "c": 12.072}, "sites": [["Sr", "8l", 0, 0.1947, 0.2479], ["Sr", "8m", 0.326, 0, 0.3364], ["Sr", "8n", 0.2833, 0.1817, 0], ["Mg", "2a", 0, 0, 0], ["Mg", "2c", 0.5, 0.5, 0], ["Ga", "4g", 0, 0.304, 0], ["Ga", "4j", 0.5, 0, 0.108]], "relaxed_in": "r²SCAN", "starting_structure": "a calculated one from the Alexandria database"}, "values": {"magnetic_order": "ferrimagnetic", "kind_of_order_is_decided_in_this_method": true, "net_moment_μB_per_formula_unit": 1.05, "magnetisation_T": 0.034, "site_moments_μB": {"Sr1": 0.04, "Sr2": 0.05, "Sr3": 0.03, "Mg1": 0.13, "Mg2": -0.23, "Ga2": -0.04}, "spin_polarisation_at_fermi_level_percent": 72, "list_of_orders": [{"order": "parallel spins on Mg2 with Mg1 opposed", "energy_meV_per_magnetic_atom": -12.5}, {"order": "parallel spins (no moment on Mg)", "energy_meV_per_magnetic_atom": 0}, {"order": "spins opposed in none of the Ga1–Mg2 pairs at 5.90 Å, all of the Ga1–Ga1 pairs at 6.63 Å and half of the Ga1–Mg2 pairs at 6.87 Å", "energy_meV_per_magnetic_atom": 36}]}, "ground_state": {"method": "r²SCAN", "program": "dft", "energy_above_hull_meV_per_atom": 27}, "notes_on_the_results": {"notes": ["By their coarse meshes of k-points, the list's energies can be several meV off.", "Spins are opposed in all of the Mg1–Mg2 pairs at 6.04 Å and in all at 7.74 Å. DFT often gives a metal weak moments that the real one lacks, so this one's may not be real.", "This is the lowest state found from seven collinear starts. The list's distances and energies, per Mg, are from rougher runs with fewer k-points, on the structure relaxed from parallel spins. The lowest of them is this state. The list leaves out further states, from +66 up."]}}